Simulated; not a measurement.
{"reaction": "Si3H8 → SiH(SiH3)2 + H", "what": "Loss of H from trisilane as a radical, in the gas", "ligands": {"SiH3": "silyl"}, "about": "Each species is calculated as one uncharged molecule in vacuum, in its lowest form found, whatever its form in a real solid, liquid or vapour. Molecules are chosen to fill series, and some have never been made.", "series": ["Loss of H from SiH2Z2 as a radical, in the gas", "Loss of H from SiHₙ(SiH3)₄₋ₙ as a radical, in the gas"], "method": {"program": "The DFT code, in Gaussian basis sets, with all electrons and scalar relativity (X2C).", "structures": "Shapes, conformers and spins were searched with the learned potential OrbMol-v2. The lowest few of each spin were then relaxed in PBE0-D3(BJ), which also gave the harmonic vibrations. That used x2c-TZVPPall on C and H, and the energies' basis on other atoms.", "energies": "Single points on those structures, each with a search for lower electronic states, in x2c-TZVPPall (quadruple zeta from K on) with added diffuse functions, and with no counterpoise correction. Open shells are unrestricted, and so is a singlet where that lowers it. Each species has the spin that is lowest in ωB97M-V, which is the main method. ωB97M(2) is a double hybrid.", "CCSD(T)": "On restricted Hartree–Fock orbitals, in x2c-TZVPPall, plus MP2's change on going to x2c-QZVPPall with added diffuse functions. Hf to Hg instead have cc-pwCVTZ-PP and cc-pwCVQZ-PP, with core potentials. The valence is correlated, with any shells just under it, and the rest is frozen. It isn't extrapolated to a complete basis.", "thermal_terms": "An ideal gas at 1 bar, of rigid rotors with PBE0-D3(BJ)'s unscaled harmonic vibrations. The entropy of modes under about 100 cm⁻¹ is damped by Grimme's formula. Only one conformer counts, so entropies and free energies of floppy molecules are rough. All the methods share these terms, and the spin–orbit shift.", "charges_and_bond_orders": "Intrinsic charges and spin populations come from the DFT code's own form of intrinsic atomic orbitals, and bond orders are Wiberg–Mayer indices in similar orbitals.", "spin_orbit_coupling": "Only degenerate radicals' first-order lowering is counted, from their PBE0 orbitals, or for a free atom from the DFT code's built-in PBE atom."}, "check_against_measurements": "On 36 measured main-group bond enthalpies (nearly all to H, halogens or alkyls, and none of them to Ga or In), ωB97M-V is off by a mean of 10 kJ/mol (3.1%), and passes the marks that were set beforehand. Its changes between like molecules are 18% off, and 40 of the 40 clear ones have the right sign. The other methods' mean errors are PBE0-D3(BJ) 4.7% on 39, r²SCAN-D4 5.4% on 39, ωB97M(2) 3.3%, CCSD(T) 3.3% on 38. Cases that the two ωB97M functionals were probably fitted to don't count for those.", "check_of_the_search": "Of 139 random reactions that were searched again, with 2.5 times the effort and other random starts, 0 of 263 species and 2 of 32 saddles came out over 4 kJ/mol lower. The largest fall in a barrier was 41 kJ/mol (13%). The reaction enthalpies moved by a mean of 0.1 kJ/mol (0.04%). That leaves out 1 whose repeat hadn't ended.", "products_less_reactants": {"enthalpy_at_298_K_kJ_per_mol": {"ωB97M-V": 363.5, "PBE0-D3(BJ)": 343.6, "r²SCAN-D4": 343.6, "ωB97M(2)": 363.9, "CCSD(T)": 361.0}, "agreement": "The 5 values agree on its sign. They span 20 kJ/mol, or 6% of ωB97M-V's.", "its_parts_kJ_per_mol": {"ωB97M-V electronic energy": 380.7, "spin–orbit shift": 0.0, "PBE0-D3(BJ) zero-point energy": -23.1, "heating to 298 K": 5.8}, "PBE0-D3(BJ)_entropy_at_298_K_J_per_mol_K": 124, "ωB97M-V_Gibbs_energy_at_1_bar_kJ_per_mol": {"298 K": 326, "500 K": 301, "700 K": 275}, "D3(BJ)_dispersion's_part_of_PBE0's_value_kJ_per_mol": 1.0}, "the_broken_bond_in_PBE0-D3(BJ)": {"ligand": "H", "distances_Å": {"Si–H": 1.489}, "bond_order": 0.97, "relaxed_force_constant_N_per_m": 275, "ligand's_intrinsic_charge_e": -0.09, "electronic_energy_to_part_the_unrelaxed_fragments_kJ_per_mol": 362, "their_relaxation_afterwards_kJ_per_mol": {"the rest": -2, "the ligand": 0}}, "ceilings_on_the_rate": {"method": "A rough ceiling, as no path was searched: the equilibrium constant, times the rate at which the two products would rejoin if every collision of hard spheres 5 Å across did so, and at most kT/h. A barrier to rejoining, a change of spin or the need to line up makes the real rate lower, perhaps by powers of ten. It's the forward rate alone, in the high-pressure limit, so a small molecule at a reactor's pressure can be far slower, and a surface far faster. The rates aren't checked against measurements, and an error of 10 kJ/mol changes one 8-fold at 300 °C. The methods share their entropies, whose error can be tenfold too, and isn't in the spread.", "200 °C": {"log10_of_the_rate_per_s": {"ωB97M-V": -23.0, "PBE0-D3(BJ)": -20.8, "r²SCAN-D4": -20.8, "ωB97M(2)": -23.1, "CCSD(T)": -22.8}, "spread_across_methods_in_powers_of_ten": 2.2, "in_ωB97M-V": {"set_by": "the products' parting", "ΔH_kJ_per_mol": 366, "log10_of_the_prefactor_of_exp(−ΔH/RT)_per_s": 17.3}}, "300 °C": {"log10_of_the_rate_per_s": {"ωB97M-V": -16.0, "PBE0-D3(BJ)": -14.2, "r²SCAN-D4": -14.2, "ωB97M(2)": -16.1, "CCSD(T)": -15.8}, "spread_across_methods_in_powers_of_ten": 1.8, "in_ωB97M-V": {"set_by": "the products' parting", "ΔH_kJ_per_mol": 367, "log10_of_the_prefactor_of_exp(−ΔH/RT)_per_s": 17.4}}, "400 °C": {"log10_of_the_rate_per_s": {"ωB97M-V": -11.1, "PBE0-D3(BJ)": -9.6, "r²SCAN-D4": -9.6, "ωB97M(2)": -11.1, "CCSD(T)": -10.9}, "spread_across_methods_in_powers_of_ten": 1.6, "in_ωB97M-V": {"set_by": "the products' parting", "ΔH_kJ_per_mol": 367, "log10_of_the_prefactor_of_exp(−ΔH/RT)_per_s": 17.4}}}, "species": [{"species": "Si3H8", "name": "trisilane", "formula": "H8Si3", "spin": "singlet", "starts_relaxed": {"by the learned potential": 16, "by DFT, until clearly higher": 1}, "in_PBE0-D3(BJ)": {"bonds_to_the_centre": [{"ligand": "H", "count": 2, "distances_Å": {"Si–H": 1.489}, "bond_order": 0.97, "relaxed_force_constant_N_per_m": 275, "ligand's_intrinsic_charge_e": -0.09}, {"ligand": "SiH3", "count": 2, "distances_Å": {"Si–Si": 2.338}, "bond_order": 1.0, "relaxed_force_constant_N_per_m": 167, "ligand's_intrinsic_charge_e": 0.01}], "angles_degrees": {"H–Si–H": [108], "H–Si–Si": [110], "Si–Si–Si": [110]}, "centre's_charge_e": {"intrinsic": 0.15}, "dipole_moment_D": 0.09, "highest_filled_level_eV": -8.02, "orbital_gap_eV": 7.62, "zero_point_energy_kJ_per_mol": 173.0, "entropy_at_298_K_J_per_mol_K": 343, "strongest_harmonic_infrared_bands_[cm⁻¹,km/mol]": [[705, 263], [865, 288], [878, 174], [941, 164], [2220, 412]], "atoms_Å": "Si 0.000 0.000 0.000; H -1.119 0.179 0.966; H 0.279 -1.458 -0.119; Si 1.903 1.103 0.793; H 1.623 2.557 0.923; H 2.318 0.576 2.120; H 3.026 0.922 -0.165; Si -0.622 0.854 -2.085; H -1.834 0.170 -2.609; H 0.488 0.667 -3.057; H -0.907 2.308 -1.968"}}, {"species": "SiH(SiH3)2", "name": "hydridobis(silyl)silicon", "formula": "H7Si3", "spin": "doublet", "⟨S²⟩_in_ωB97M-V": 0.752, "starts_relaxed": {"by the learned potential": 16, "by DFT, until clearly higher": 1}, "in_PBE0-D3(BJ)": {"bonds_to_the_centre": [{"ligand": "H", "count": 1, "distances_Å": {"Si–H": 1.491}, "bond_order": 0.97, "relaxed_force_constant_N_per_m": 273, "ligand's_intrinsic_charge_e": -0.08}, {"ligand": "SiH3", "count": 2, "distances_Å": {"Si–Si": 2.323}, "bond_order": 1.02, "relaxed_force_constant_N_per_m": 167, "ligand's_intrinsic_charge_e": 0.02}], "angles_degrees": {"H–Si–Si": [113], "Si–Si–Si": [117]}, "centre's_charge_e": {"intrinsic": 0.03}, "centre's_intrinsic_spin_population": 0.96, "dipole_moment_D": 0.07, "highest_filled_level_eV": -6.15, "orbital_gap_eV": 3.3, "zero_point_energy_kJ_per_mol": 149.9, "entropy_at_298_K_J_per_mol_K": 352, "strongest_harmonic_infrared_bands_[cm⁻¹,km/mol]": [[715, 188], [860, 409], [935, 138], [2212, 128], [2221, 184]], "atoms_Å": "Si 0.000 0.000 0.000; H -0.443 0.880 1.119; Si -1.075 0.458 -2.008; H -2.545 0.313 -1.841; H -0.604 -0.516 -3.027; H -0.793 1.834 -2.501; Si 2.301 -0.309 -0.068; H 3.038 0.964 -0.301; H 2.774 -0.895 1.215; H 2.618 -1.248 -1.176"}}, {"species": "H", "name": "hydrogen atom", "formula": "H", "smiles": "[H]", "spin": "doublet", "⟨S²⟩_in_ωB97M-V": 0.75}], "run_times": ["search over shapes, conformers and spins, with the learned potential OrbMol-v2, 2 runs (10 to 11 atoms): 15 to 20 s each on 4 vCPUs (AMD EPYC).", "PBE0-D3(BJ) relaxations and vibrations, in the DFT code, 3 runs (1 to 11 atoms): 4 to 68 s each on 4 vCPUs (AMD EPYC, Intel Xeon).", "single points in four functionals, with PBE0's charges and bond orders, in the DFT code, 3 runs (1 to 11 atoms): 7 to 46 s each on 4 vCPUs (AMD EPYC, Intel Xeon).", "CCSD(T) in a triple-zeta basis, and MP2 in a quadruple-zeta one, in the DFT code, 2 runs (10 to 11 atoms): 22 to 50 s each on 8 vCPUs (AMD EPYC).", "CCSD(T) in a triple-zeta basis, and MP2 in a quadruple-zeta one, in the DFT code (1 atoms): 2 s on 4 vCPUs (AMD EPYC).", "PBE0-D3(BJ) single points of the two unrelaxed fragments, in the DFT code (10 atoms): 5 s on 4 vCPUs (AMD EPYC)."]}